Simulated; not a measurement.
{"material": "amorphous Ta₃₉Ti₃₃Zr₂₈ oxide", "family": "optical oxide films and glasses", "design": {"base": "Ta", "second": "Ti", "second_percent": 33, "third": "Zr", "third_percent": 28, "fourth": null, "fourth_percent": 0}, "nominal_atomic_percent": {"O": 68.7, "Ta": 12.21, "Ti": 10.33, "Zr": 8.76}, "method": "One cell of this glass, which learned potentials quenched from the melt and DFT then relaxed. One cell's values scatter about the glass's. Springs kept the hot anions from pairing. So fast a quench leaves more disorder than a real glass has, and the composition may really crystallise or unmix. VASP then calculated the cells in r²SCAN+rVV10 at one k-point, without spin. A learned potential proposes how the ions follow a strain or a field, and directions in which it slides are pinned. That can leave one cell's modulus a fifth too high. The moduli are Voigt's averages, an upper bound. Neighbours are counted within 1.32 times the cation's usual distance to its three nearest anions, and their means are over the cations. The mean bond length averages each kind of bond's median. The formation energy is from the elements' crystals and molecules, with no correction. The electrons' responses are plain r²SCAN's. The spectrum is of independent electrons on a finer mesh, with the empty bands raised by HSE06's shift. Tauc's line is fitted where α is 30,000 to 200,000 per cm, and no gap is given where it ends well below the cells' lowest transitions. The index is at 633 nm, from ε∞ in a finite field, with that spectrum's dispersion.", "check_against_measurements": {"summary": "Against measurements on dense films and bulk glasses of oxides and oxynitrides, this method's mean error, and its root-mean-square error in a change, were: density 1% low and 5% (45 cases); Young's modulus 18% low and 21% (29 cases); index 1% high and 3% (34 cases); dielectric constant κ 3% low and 37% (76 cases); Tauc gap 13% low and 23% (31 cases, and 1 with no value). Over amorphous materials of all sorts, they were 1% high and 2% for 50 bond lengths, and 1% high and 13% for 53 coordination numbers. No formation energy or thermal conductivity was compared.", "properties": {"density": {"bar": "met", "least_change_taken_as_resolved": "12%"}, "Young's modulus": {"bar": "missed, with an error in a change of 21% (23% among films), against a bar of 11% and 64% for predicting no change", "least_change_taken_as_resolved": "26%"}, "refractive index": {"bar": "missed, with an error in a change of 4.1% among films, against a bar of 3.5% and 19% for predicting no change", "least_change_taken_as_resolved": "7%"}, "dielectric constant κ": {"bar": "missed, with an error in a change of 37% (45% among films), against a bar of 15% and 90% for predicting no change", "least_change_taken_as_resolved": "57%"}, "Tauc gap": {"bar": "missed, with an error in a change of 23%, against a bar of 9% and 39% for predicting no change", "least_change_taken_as_resolved": "26%"}, "mean bond length": {"bar": "missed, with an error in a change of 2.7% among films, against a bar of 2% and 22% for predicting no change", "least_change_taken_as_resolved": "4%"}, "mean coordination number": {"bar": "missed, with an error in a change of 13% (15% among films), against a bar of 10% and 69% for predicting no change", "least_change_taken_as_resolved": "17%"}}}, "atoms_in_the_cell": {"O": 68, "Ta": 12, "Ti": 10, "Zr": 9}, "density_g_per_cm3": 6.222, "youngs_modulus_gpa": 108.458, "mean_coordination": 5.871, "mean_bond_length_angstrom": 2.021, "formation_energy_ev_per_atom": -3.282, "static_dielectric_constant": 23.121, "refractive_index": 2.241, "tauc_gap_ev": 4.353, "bulk_modulus_gpa": 103.129, "shear_modulus_gpa": 40.936, "electronic_dielectric_constant": 4.798, "hse06_gap_between_levels_at_gamma_ev": 4.246, "failures": [], "structure_from_the_learned_potential": {"cubic_cell_side_angstrom": 10.687, "positions_angstrom": {"O": [[9.035, 3.587, 3.0], [10.2, 1.455, 8.365], [9.468, 1.51, 1.117], [10.174, 9.007, 8.094], [7.098, 8.125, 2.261], [0.503, 8.888, 1.914], [9.971, 6.797, 6.126], [2.173, 7.162, 1.842], [6.731, 10.377, 0.698], [8.038, 0.087, 9.326], [7.988, 5.11, 6.864], [0.513, 3.397, 1.97], [5.072, 0.2, 2.517], [2.207, 3.184, 4.131], [4.794, 10.47, 6.349], [2.609, 0.358, 5.446], [8.994, 2.361, 5.145], [9.466, 7.938, 0.222], [9.585, 3.639, 10.071], [4.838, 6.715, 2.83], [0.574, 5.385, 0.547], [4.764, 3.813, 9.929], [2.051, 0.689, 8.104], [7.142, 4.599, 9.083], [4.211, 8.037, 7.468], [5.771, 1.925, 8.24], [3.206, 4.75, 1.52], [3.633, 8.631, 4.869], [7.915, 4.925, 1.021], [2.882, 10.158, 3.055], [6.144, 9.7, 4.387], [9.747, 6.259, 2.323], [5.65, 5.776, 0.664], [6.145, 7.226, 5.905], [3.018, 2.327, 1.691], [1.251, 2.003, 10.235], [3.063, 3.064, 7.253], [7.239, 1.27, 3.268], [2.557, 5.798, 6.985], [10.269, 10.415, 10.348], [6.094, 3.833, 2.771], [6.524, 3.088, 5.573], [4.333, 1.872, 4.402], [7.2, 2.267, 10.476], [4.398, 8.446, 0.551], [2.548, 9.229, 9.192], [2.049, 6.625, 4.668], [0.111, 4.479, 7.547], [4.433, 0.871, 10.642], [0.891, 2.298, 6.048], [3.65, 6.535, 9.78], [5.212, 4.904, 7.286], [1.999, 4.154, 9.477], [8.835, 10.071, 2.639], [5.41, 9.803, 8.827], [0.131, 8.65, 4.29], [0.4, 0.912, 3.183], [7.696, 5.718, 4.139], [8.302, 2.813, 7.827], [2.006, 10.547, 0.715], [8.304, 8.545, 5.773], [7.43, 8.354, 8.333], [1.442, 8.569, 6.543], [7.572, 0.286, 6.688], [0.159, 4.684, 4.792], [10.157, 0.05, 5.988], [4.265, 4.933, 4.725], [9.283, 6.522, 8.923]], "Ta": [[6.041, 0.648, 9.773], [7.454, 2.922, 3.877], [6.961, 10.014, 2.526], [6.473, 3.453, 7.409], [9.087, 1.664, 10.036], [9.168, 4.81, 8.501], [1.836, 3.638, 0.668], [3.938, 6.7, 1.183], [4.354, 10.537, 4.375], [10.296, 8.901, 6.046], [8.896, 8.874, 9.351], [7.936, 6.604, 5.724]], "Ti": [[3.474, 0.569, 1.519], [0.843, 5.774, 5.913], [9.008, 1.303, 6.693], [9.68, 4.608, 1.478], [0.131, 7.199, 1.2], [10.37, 10.63, 1.906], [1.325, 0.098, 9.777], [6.376, 4.11, 10.614], [4.108, 8.378, 9.38], [2.715, 2.211, 5.622]], "Zr": [[2.902, 9.763, 7.065], [3.635, 4.88, 8.509], [1.2, 2.69, 8.131], [1.915, 8.378, 3.533], [6.84, 6.212, 2.32], [6.419, 9.271, 6.707], [0.103, 2.748, 4.063], [4.047, 3.693, 3.28], [3.932, 6.657, 5.689]]}}, "structure_relaxed_by_dft": {"cubic_cell_side_angstrom": 10.676, "positions_angstrom": {"O": [[9.036, 3.582, 2.98], [10.201, 1.431, 8.362], [9.475, 1.518, 1.13], [10.155, 9.013, 8.086], [7.078, 8.118, 2.289], [0.517, 8.886, 1.906], [9.943, 6.793, 6.13], [2.172, 7.153, 1.845], [6.75, 10.362, 0.696], [8.036, 0.072, 9.299], [7.96, 5.125, 6.89], [0.532, 3.429, 1.97], [5.066, 0.165, 2.502], [2.211, 3.161, 4.115], [4.773, 10.474, 6.349], [2.582, 0.353, 5.437], [8.989, 2.364, 5.131], [9.406, 7.946, 0.27], [9.587, 3.634, 10.064], [4.837, 6.693, 2.838], [0.543, 5.42, 0.523], [4.753, 3.798, 9.93], [2.044, 0.681, 8.087], [7.133, 4.578, 9.105], [4.207, 8.01, 7.456], [5.782, 1.919, 8.231], [3.202, 4.744, 1.521], [3.628, 8.631, 4.875], [7.919, 4.922, 1.008], [2.874, 10.148, 3.046], [6.144, 9.708, 4.401], [9.718, 6.251, 2.335], [5.654, 5.777, 0.664], [6.131, 7.226, 5.866], [3.015, 2.307, 1.668], [1.241, 1.982, 10.233], [3.058, 3.062, 7.254], [7.216, 1.292, 3.243], [2.564, 5.789, 6.973], [10.249, 10.397, 10.352], [6.089, 3.828, 2.724], [6.523, 3.116, 5.568], [4.331, 1.862, 4.395], [7.202, 2.247, 10.466], [4.388, 8.45, 0.548], [2.552, 9.207, 9.16], [2.056, 6.62, 4.66], [0.094, 4.483, 7.566], [4.44, 0.871, 10.628], [0.885, 2.31, 6.055], [3.656, 6.528, 9.782], [5.219, 4.923, 7.299], [1.987, 4.165, 9.475], [8.842, 10.069, 2.686], [5.403, 9.792, 8.805], [0.11, 8.638, 4.274], [0.416, 0.931, 3.18], [7.665, 5.65, 4.15], [8.31, 2.827, 7.811], [2.02, 10.506, 0.676], [8.291, 8.541, 5.748], [7.398, 8.328, 8.294], [1.429, 8.52, 6.529], [7.571, 0.299, 6.665], [0.181, 4.689, 4.809], [10.168, 0.063, 5.981], [4.268, 4.908, 4.728], [9.249, 6.565, 8.942]], "Ta": [[6.054, 0.642, 9.761], [7.455, 2.941, 3.872], [6.964, 10.01, 2.536], [6.475, 3.461, 7.411], [9.087, 1.643, 10.032], [9.146, 4.832, 8.516], [1.857, 3.604, 0.664], [3.933, 6.7, 1.184], [4.346, 10.531, 4.367], [10.269, 8.894, 6.035], [8.866, 8.817, 9.335], [7.925, 6.592, 5.713]], "Ti": [[3.473, 0.538, 1.5], [0.864, 5.802, 5.914], [9.011, 1.311, 6.683], [9.682, 4.606, 1.449], [0.103, 7.198, 1.208], [10.357, 10.625, 1.913], [1.31, 0.071, 9.735], [6.355, 4.094, 10.643], [4.121, 8.372, 9.358], [2.707, 2.199, 5.624]], "Zr": [[2.888, 9.729, 7.041], [3.628, 4.887, 8.508], [1.19, 2.696, 8.13], [1.904, 8.376, 3.528], [6.849, 6.195, 2.323], [6.41, 9.284, 6.677], [0.113, 2.765, 4.055], [4.048, 3.693, 3.264], [3.96, 6.651, 5.674]]}}, "run_times": ["melt and quench on the learned potential PET-MAD-S 1.6 (with VASP's single points, to correct its pressure), 6 runs (96 to 99 atoms): 7,359 to 8,006 s each on 4 vCPUs (AMD EPYC).", "r²SCAN+rVV10 relaxation in VASP, 6 runs (96 to 99 atoms): 507 to 3,713 s each on 16 vCPUs (AMD EPYC).", "r²SCAN response to a field in VASP, 4 runs (99 atoms): 1,929 to 2,267 s each on 16 vCPUs (AMD EPYC).", "r²SCAN+rVV10 force constants in VASP, 4 runs (99 atoms): 800 to 965 s each on 16 vCPUs (AMD EPYC).", "r²SCAN+rVV10 elastic constants in VASP, 6 runs (96 to 99 atoms): 901 to 1,432 s each on 16 vCPUs (AMD EPYC).", "HSE06 levels in VASP, 4 runs (99 atoms): 171 to 311 s each on 16 vCPUs (AMD EPYC, Intel Xeon).", "r²SCAN optical spectrum in VASP, 4 runs (99 atoms): 910 to 1,138 s each on 16 vCPUs (AMD EPYC)."]}